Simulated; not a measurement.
{"formula": "BaMgIrGa2", "space_group": "P4/mmm", "property": "optical response and colour of a metal", "method": {"name": "r²SCAN", "program": "dft", "known_error": "In our tests on 21 metals, its reflectance near 633 nm missed the measured one by 4 percentage points in the median, but by 19 to 28 in copper, TiN and AuAl₂, and in an earlier test by 38 in VN."}, "notes": ["The spectrum is that of independent particles, without local fields or spin–orbit coupling. The free electrons' damping isn't calculated, but taken as 0.1 eV. The transitions between bands are smeared by 0.1 eV, and their lifetimes, which would smooth peaks and dips, are left out.", "A reflectance is a flat surface's at normal incidence, and the colour is that of its mirror reflection in daylight. They and ε are means over polarisations. The film is free-standing and has that mean ε, and the sunlight is AM1.5G. The sphere is far smaller than the wavelength, and a value for a range is a mean over photon energy.", "These are the figures of the magnetic order that is given, and can change much with that order. The plasma energy and colour can be far off if the moments are false.", "The lowest plasmon is taken as the first energy at which ε₁ rises through zero with an ε₂ under 2, or under 5 if that zero is sharp. The strongest peak of energy loss can lie far higher. Over 8 eV ε₁ often grazes zero, so the plasmon can be many eV wide, and another zero could have counted. Its energy hasn't been tested against measurement."], "caution": "The crystal's structure or ground state is in some doubt; see the notes after the results.", "values": {"unscreened_plasma_energy_of_free_electrons_eV": 2.71, "least_unscreened_plasma_energy_over_polarisations_eV": 2.62, "polarisation_of_plasmon_and_onset": "none, as they are those of the mean ε", "lowest_plasmon_eV": 12.23, "interband_onset_eV": null, "reflectance_percent": {"450 nm": 45, "550 nm": 43, "633 nm": 41, "650 nm": 41}, "permittivity_at_633_nm": {"ε1": 12, "ε2": 12}, "interband_ε2": {"0.5 eV": 5.1, "0.75 eV": 6.3, "1 eV": 6.0, "1.25 eV": 7.7, "1.5 eV": 11, "2 eV": 13, "3 eV": 18, "5 eV": 6.5}, "colour_CIELAB": {"L*": 72, "a*": 0, "b*": -3, "C*": 3}, "sunlight_absorbed_by_an_opaque_piece_percent": 59, "daylight_through_a_10_nm_film_percent": 29, "width_of_hyperbolic_range_eV": 0.0, "absorption_of_a_small_sphere_in_water_um2_per_um3": {"400 to 700 nm": 11, "700 to 1350 nm": 4.1}, "mean_interband_ε2_from_800_to_2500_nm": 7.2}, "structure": {"cell": {"a": 4.85, "c": 5.033}, "sites": [["Ba", "1a", 0, 0, 0], ["Mg", "1c", 0.5, 0.5, 0], ["Ir", "1d", 0.5, 0.5, 0.5], ["Ga", "2e", 0, 0.5, 0.5]], "relaxed_in": "r²SCAN", "starting_structure": "a calculated one from the Open Quantum Materials Database"}, "ground_state": {"method": "r²SCAN", "program": "dft", "energy_above_hull_meV_per_atom": 1, "magnetic_order": "ferromagnetic"}, "notes_on_the_results": {"notes": ["The free electrons' plasma energy is 2.71 eV (2.8 across c and 2.6 along c). The mean ε₁ first rises through zero at 0.64 eV, but with an ε₂ of 8.7 that is too damped to count as a plasmon. The lowest zero that is sharp, or has little loss, is the plasmon at 12.23 eV.", "Up to 8 eV, the mean ε₂ of the transitions between bands has a local peak of 18 at 3.1 eV. It is already over 1 at 0.3 eV, the lowest energy that is looked at, so no onset is given. A clear window, in which it stays under 1 just above the plasmon, is looked for only where the plasmon lies under 5 eV.", "Between 0.5 and 5 eV, a small sphere of it in water absorbs with its most prominent peak at 0.61 eV, where its cross-section for each volume is 7.1 μm² per μm³ and ε is −1.8 + 8.4i. By 5 eV that cross-section has risen further, to 73. The sphere's plasmon needs ε₁ near −3.5 and a small ε₂.", "From 3.73 eV to 6.61 eV, ε₁ is negative for one polarisation and positive for another. But to count as hyperbolic it has to be larger in size than ε₂ in both, and no such range is 0.05 eV wide. Within that stretch it comes nearest at 6.28 eV, where ε is −2.1 + 3.8i across c and 1.6 + 4.9i along c.", "The remaining notes are on the crystal's structure and ground state.", "DFT often gives a metal weak moments that the real one lacks, so this one's may not be real.", "The moments vanish in a run with spin–orbit coupling, so the magnetic order that is given may exist only without it."]}, "run_times": {"this_property": ["r²SCAN single point with independent-particle optics (5 atoms, 686 k-points, 44 empty bands, spin-polarised): 22 min on 4 vCPUs (AMD EPYC)."]}}